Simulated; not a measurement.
{"formula": "Ca3TeSe2", "space_group": "Immm", "property": "band gap", "method": {"name": "HSE06, without phonons or spin–orbit coupling, but for the values that name the coupling", "program": "dft", "known_error": "In our tests on 150 semiconductors to which it gave 1 to 4 eV, HSE06 missed the measured gap by 0.3 eV on average, and was up to about 1 eV too narrow in ionic ones."}, "notes": ["The change that spin–orbit coupling makes to the gap is from HSE06 made self-consistent with it.", "In our tests on 16 gaps under 4 eV, HSE06 with the coupling was 0.2 eV narrower than measured on average, and it can be 1 eV narrower in an ionic crystal.", "Coordinates of k are in the reciprocal axes of the conventional cell."], "structure": {"cell": {"a": 4.271, "b": 6.082, "c": 12.859}, "sites": [["Ca", "2a", 0, 0, 0], ["Ca", "4i", 0, 0, 0.3222], ["Te", "2d", 0.5, 0, 0.5], ["Se", "4j", 0.5, 0, 0.1651]], "relaxed_in": "r²SCAN+rVV10", "starting_structure": "a calculated one from the Alexandria database"}, "values": {"band_gap_eV": 2.5, "gap_type": "indirect", "valence_top_at": "Γ", "conduction_bottom_at": "zone-boundary point k = (0.5, 0, 0.5)", "least_direct_gap_eV": 3.0, "least_direct_gap_at": "zone-boundary point k = (0, 0, 1)", "band_gap_with_spin_orbit_eV": 2.33, "least_direct_gap_with_spin_orbit_eV": 2.89}, "ground_state": {"method": "r²SCAN+rVV10", "program": "dft", "energy_above_hull_meV_per_atom": 25, "band_gap_eV": 2.04, "band_gap_with_spin_orbit_eV": 1.89, "magnetic_order": "none"}, "run_times": {"this_property": ["HSE06 single point with band energies, 2 runs (6 atoms, bands at 1 k-point): 10 s (32 k-points) and 12 s (72 k-points) on 16 vCPUs (AMD EPYC).", "HSE06+SOC single point with band energies (6 atoms, 32 k-points, bands at 1 k-point): 42 s on 16 vCPUs (AMD EPYC).", "Together these used 17 vCPU-minutes."]}}